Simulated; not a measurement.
{"formula": "MnPt3", "space_group": "P6_3/mmc", "property": "magnetic ground state among collinear orders", "method": {"name": "r²SCAN", "program": "dft", "known_error": "On metals of V to Ni other than oxides and halides in our tests, it told rightly whether a magnet has a net moment or is an antiferromagnet in 82 of 96, made strong magnets' net moments 14% too large on average, and gave moments to 13 of 22 that have no magnetic order. Its competing phases and elements may have used any of our builds. Put on one zero, their energies agreed within 0.13 meV per atom in nine of ten, but about one magnetic run in fifty ended in another state."}, "notes": ["The moments are spins alone, and a site's is that within a sphere whose radius is about 0.4 of its atom's shortest bond.", "A label such as Mn1 counts that element's sites, in the structure's order.", "The values with spin–orbit coupling rest on a further run, with no atom moved and the spins started along c. All the others leave it out.", "The polarisation is averaged over about 0.1 eV.", "Moments that are too large can reverse the polarisation's sign, as they do in iron.", "In our tests r²SCAN made most magnetic metals' net moments too large, a few by over half. A weak moment can be several times too large, and even a large one may not be real."], "caution": "Some of these results are doubtful; see the notes after them.", "values": {"magnetic_order": "ferromagnetic", "kind_of_order_is_decided_in_this_method": true, "net_moment_μB_per_formula_unit": 4.36, "magnetisation_T": 0.85, "site_moments_μB": {"Mn1": 4.02, "Mn2": 4.08, "Pt1": 0.12, "Pt2": 0.12}, "spin_polarisation_at_fermi_level_percent": 19, "with_spin_orbit": {"sizes_of_spin_moments_μB": {"Mn": 4.03}, "net_spin_moment_μB_per_formula_unit": 4.37}, "without_it_on_the_same_k_points": {"sizes_of_spin_moments_μB": {"Mn": 4.04}, "net_spin_moment_μB_per_formula_unit": 4.4}, "list_of_orders": [{"order": "parallel spins", "energy_meV_per_magnetic_atom": 0}, {"order": "spins opposed in 1/3 of the Mn1–Mn2 pairs at 3.91 Å and 1/3 of the Mn2–Mn2 pairs at 5.55 Å", "energy_meV_per_magnetic_atom": 38}, {"order": "spins opposed in 1/3 of the Mn1–Mn2 pairs at 3.91 Å and 2/3 of the Mn2–Mn2 pairs at 5.55 Å", "energy_meV_per_magnetic_atom": 39}, {"order": "spins opposed in all of the Mn1–Mn2 pairs at 3.91 Å and none of the Mn2–Mn2 pairs at 5.55 Å", "energy_meV_per_magnetic_atom": 163}]}, "measured": ["Measured on MnPt3 (Cu3Au (L1_2) type, Pm-3m): saturation magnetisation 0.804 T (80 K).", "Measured on MnPt3 (AuCu3 type, Pm-3m): saturation magnetisation 0.8 T (80 K).", "Measured on MnPt3 (Pm-3m): saturation moment per atom 1.01 μB.", "Measured on MnPt3 (Cu3Au type, Pm-3m): saturation moment per atom 1.01 μB (0 K, ordered state)."], "structure": {"cell": {"a": 5.512, "c": 9.097}, "sites": [["Mn", "2a", 0, 0, 0], ["Mn", "2c", "1/3", "2/3", 0.25], ["Pt", "6g", 0.5, 0, 0], ["Pt", "6h", 0.8322, 0.6644, 0.25]], "relaxed_in": "r²SCAN", "starting_structure": "a calculated one from the Alexandria database"}, "ground_state": {"method": "r²SCAN", "program": "dft", "energy_above_hull_meV_per_atom": 39}, "notes_on_the_results": {"notes": ["By their coarse meshes of k-points, the list's energies can be several meV off.", "The crystal lies 39 meV per atom above another structure of this formula, a measured one (COD 1523341) in space group Pm-3m.", "This is the lowest state found from ten collinear starts. The list's distances and energies, per Mn, are from rougher runs with fewer k-points, on the structure relaxed from parallel spins. With the two compared states relaxed and with the full k-points, the best other state of short period (spins opposed in 1/3 of the Mn1–Mn2 pairs at 3.91 Å and 2/3 of Mn2–Mn2 at 5.55 Å) lies 43 meV per Mn higher. An order that turns over less often, as with two layers up and two down, or unevenly, as with one spin in four, lies closer to parallel spins, at +38 meV per Mn in the rougher runs, but isn't counted as the best other state. The list leaves out further states, from +51 up."]}}